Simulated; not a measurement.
{"material": "amorphous As₂₃Sb₂₀Se₅₇", "family": "selector and phase-change alloys", "design": {"base": "Se", "second": "As", "second_percent": 23, "third": "Sb", "third_percent": 20, "fourth": null, "fourth_percent": 0}, "nominal_atomic_percent": {"As": 23.0, "Sb": 20.0, "Se": 57.0}, "method": "One cell of this glass, which learned potentials quenched from the melt and DFT then relaxed. One cell's values scatter about the glass's. The melts were cooled under a load, which was chosen to bring six trial glasses near their measured densities. So fast a quench leaves more disorder than a real glass has, and the composition may really crystallise or unmix. VASP then calculated the cells in r²SCAN+rVV10 at one k-point, without spin. A cell counts as relaxed if no force is over 0.15 eV/Å. A learned potential proposes how the ions follow a strain or a field, and directions in which it slides are pinned. That can leave one cell's modulus a fifth too high. The moduli are Voigt's averages, an upper bound. Neighbours are counted within 0.4 Å of the sum of their covalent radii but not across four-membered rings, and their means are over the atoms. The mean bond length averages each kind of bond's median. The formation energy is from the elements' crystals and molecules, whose runs had their own cutoff and k-meshes, with no correction. The electrons' responses are plain r²SCAN's. The spectrum is of independent electrons on a finer mesh, with the empty bands raised by HSE06's shift. Tauc's line is fitted where α is 100,000 to 400,000 per cm. The index is at 1550 nm, from that spectrum alone. The index leaves out the defects' absorption, below the Tauc gap or under 0.25 eV in r²SCAN. A nearly gapless cell's index can be a fifth from the others'.", "check_against_measurements": {"summary": "Against measurements on chalcogenide films and glasses, this method's mean error, and its root-mean-square error in a change, were: density 3% low and 4% (32 cases, and 1 with no value); Young's modulus 14% low and 20% (32 cases); index 7% high and 11% (18 cases); dielectric constant κ 4% high and 24% (8 cases, and 2 with no value); Tauc gap 22% low and 29% (27 cases). Over amorphous materials of all sorts, they were 1% high and 2% for 50 bond lengths, and 1% high and 13% for 53 coordination numbers. Between like materials the Tauc gap did no better than predicting no change. There were too few cases to judge dielectric constant κ. No formation energy or thermal conductivity was compared.", "properties": {"density": {"bar": "met", "least_change_taken_as_resolved": "10%"}, "Young's modulus": {"bar": "missed, with an error in a change of 20%, against a bar of 13% and 44% for predicting no change", "least_change_taken_as_resolved": "22%"}, "refractive index": {"bar": "missed, with an error in a change of 11%, against a bar of 3.5% and 22% for predicting no change", "least_change_taken_as_resolved": "13%"}, "mean bond length": {"bar": "missed, with an error in a change of 2.7% among films, against a bar of 2% and 22% for predicting no change", "least_change_taken_as_resolved": "4%"}, "mean coordination number": {"bar": "missed, with an error in a change of 13% (15% among films), against a bar of 10% and 69% for predicting no change", "least_change_taken_as_resolved": "17%"}}, "failed": {"Tauc gap, between like materials": "an error in a change of 29%, against a bar of 9% and 24% for predicting no change"}}, "atoms_in_the_cell": {"As": 22, "Sb": 20, "Se": 56}, "density_g_per_cm3": 4.788, "youngs_modulus_gpa": 16.739, "mean_coordination": 2.469, "mean_bond_length_angstrom": 2.538, "formation_energy_ev_per_atom": -0.101, "static_dielectric_constant": 15.937, "refractive_index": 3.099, "tauc_gap_ev": 1.43, "bulk_modulus_gpa": 13.737, "shear_modulus_gpa": 6.454, "electronic_dielectric_constant": 9.015, "hse06_gap_between_levels_at_gamma_ev": 1.324, "failures": [], "structure_from_the_learned_potential": {"cubic_cell_side_angstrom": 14.284, "positions_angstrom": {"As": [[12.095, 5.944, 6.956], [4.708, 4.254, 11.149], [3.699, 3.891, 7.516], [7.803, 10.469, 5.372], [1.636, 10.698, 7.629], [10.114, 13.599, 11.06], [10.047, 8.323, 11.527], [8.667, 8.812, 9.457], [7.115, 0.977, 13.882], [13.317, 1.982, 14.181], [10.178, 6.557, 14.063], [10.693, 14.151, 7.855], [12.683, 9.924, 6.727], [4.348, 7.976, 6.608], [9.708, 8.109, 7.259], [9.268, 11.713, 12.55], [1.685, 2.128, 12.007], [12.679, 12.922, 8.678], [2.189, 14.226, 1.908], [13.48, 2.363, 11.723], [3.893, 6.53, 2.648], [13.108, 2.488, 7.317]], "Sb": [[0.795, 10.732, 11.52], [11.679, 9.287, 1.453], [12.615, 13.551, 2.433], [6.457, 6.161, 0.194], [7.842, 11.303, 1.733], [4.57, 13.552, 11.911], [4.941, 13.004, 3.965], [1.268, 6.925, 6.592], [2.281, 1.199, 6.955], [6.298, 3.428, 2.838], [9.526, 0.173, 4.413], [10.173, 5.016, 2.017], [13.215, 6.201, 3.641], [1.065, 8.96, 1.317], [11.295, 4.893, 10.726], [7.162, 1.987, 7.229], [3.52, 10.485, 13.989], [4.878, 13.128, 8.236], [7.713, 2.113, 11.55], [5.532, 10.083, 9.96]], "Se": [[2.93, 7.481, 8.527], [2.518, 8.767, 5.181], [7.98, 11.072, 9.432], [9.851, 12.497, 0.431], [11.965, 7.419, 10.452], [4.252, 4.462, 1.422], [13.258, 13.867, 14.224], [11.107, 11.1, 8.124], [14.17, 9.094, 8.437], [6.926, 13.668, 2.366], [3.705, 1.115, 3.325], [8.728, 2.554, 5.209], [1.793, 12.172, 9.605], [9.756, 5.74, 7.68], [7.731, 3.027, 0.68], [13.427, 8.245, 14.063], [6.851, 13.746, 6.61], [11.123, 2.147, 8.604], [9.571, 10.95, 3.676], [10.82, 7.352, 3.218], [13.573, 4.662, 8.41], [11.807, 14.279, 5.732], [11.191, 10.341, 12.003], [9.231, 5.114, 12.377], [3.95, 1.153, 8.984], [2.931, 12.97, 6.426], [1.648, 6.456, 1.735], [4.75, 6.374, 12.202], [12.91, 4.763, 1.604], [4.687, 1.134, 13.7], [10.856, 1.225, 2.457], [0.398, 0.471, 3.477], [0.306, 1.139, 8.682], [6.895, 14.084, 10.609], [10.1, 1.308, 12.354], [12.501, 13.291, 11.048], [5.01, 8.104, 1.131], [14.272, 11.644, 6.126], [7.936, 8.056, 5.692], [5.131, 2.873, 5.865], [5.952, 10.211, 3.929], [5.468, 4.858, 8.843], [1.372, 2.627, 0.087], [2.277, 4.221, 10.943], [1.828, 12.385, 13.289], [5.774, 11.571, 13.103], [3.039, 11.943, 2.495], [7.409, 5.749, 2.935], [2.689, 8.995, 11.903], [5.197, 10.13, 7.339], [13.629, 9.789, 3.128], [2.932, 5.15, 5.563], [6.696, 7.73, 10.259], [8.379, 8.087, 0.149], [13.284, 4.687, 12.343], [11.945, 4.447, 5.115]]}}, "structure_relaxed_by_dft": {"cubic_cell_side_angstrom": 14.342, "positions_angstrom": {"As": [[12.222, 5.982, 6.993], [4.662, 4.249, 11.193], [3.683, 3.943, 7.523], [7.784, 10.478, 5.358], [1.666, 10.769, 7.711], [10.031, 13.589, 11.095], [10.098, 8.343, 11.562], [8.884, 8.937, 9.385], [7.101, 0.941, 13.91], [13.41, 1.939, 14.264], [10.239, 6.501, 14.08], [10.713, 14.237, 7.918], [12.794, 9.959, 6.804], [4.394, 8.193, 6.482], [9.815, 8.135, 7.115], [9.241, 11.713, 12.643], [1.71, 2.138, 12.055], [12.663, 12.942, 8.765], [2.168, 14.237, 1.977], [13.556, 2.321, 11.789], [3.86, 6.567, 2.534], [13.154, 2.488, 7.464]], "Sb": [[0.768, 10.779, 11.603], [11.694, 9.356, 1.458], [12.608, 13.545, 2.482], [6.517, 6.086, 0.158], [7.895, 11.306, 1.72], [4.463, 13.65, 12.028], [4.966, 12.984, 3.98], [1.323, 7.127, 6.664], [2.243, 1.186, 7.035], [6.423, 3.399, 2.87], [9.533, 0.214, 4.474], [10.262, 4.988, 2.032], [13.321, 6.24, 3.607], [1.042, 9.038, 1.297], [11.345, 4.924, 10.749], [7.126, 2.069, 7.22], [3.545, 10.484, 14.047], [4.945, 13.248, 8.313], [7.664, 2.109, 11.573], [5.581, 9.948, 9.874]], "Se": [[3.053, 7.833, 8.519], [2.469, 8.947, 5.141], [7.961, 11.118, 9.482], [9.861, 12.597, 0.423], [12.076, 7.438, 10.572], [4.336, 4.445, 1.445], [13.283, 13.874, 14.337], [11.141, 11.089, 8.178], [14.256, 9.151, 8.553], [6.938, 13.656, 2.355], [3.73, 1.058, 3.347], [8.755, 2.612, 5.231], [1.881, 12.182, 9.704], [9.856, 5.812, 7.695], [7.792, 2.976, 0.675], [13.44, 8.339, 14.113], [6.853, 13.884, 6.606], [11.157, 2.142, 8.741], [9.597, 10.96, 3.686], [10.878, 7.332, 3.175], [13.63, 4.7, 8.51], [11.822, 0.098, 5.795], [11.195, 10.377, 12.076], [9.255, 5.081, 12.419], [3.968, 1.237, 8.997], [2.976, 13.052, 6.509], [1.675, 6.516, 1.531], [4.845, 6.366, 12.21], [13.013, 4.705, 1.657], [4.687, 1.146, 13.852], [10.904, 1.202, 2.51], [0.357, 0.362, 3.551], [0.287, 1.094, 8.802], [6.842, 14.139, 10.673], [10.045, 1.269, 12.357], [12.426, 13.31, 11.134], [5.096, 8.081, 1.065], [14.298, 11.738, 6.237], [7.914, 8.059, 5.733], [5.085, 2.894, 5.846], [5.972, 10.166, 3.849], [5.353, 4.946, 8.903], [1.397, 2.616, 0.095], [2.219, 4.272, 11.062], [1.845, 12.408, 13.385], [5.733, 11.627, 13.081], [3.04, 11.96, 2.501], [7.529, 5.729, 2.913], [2.557, 8.963, 12.06], [5.303, 10.336, 7.264], [13.643, 9.848, 3.122], [3.199, 5.479, 5.705], [6.935, 7.718, 10.02], [8.447, 8.038, 0.132], [13.266, 4.638, 12.44], [12.139, 4.473, 5.157]]}}, "run_times": ["melt and quench on a learned NEP in LAMMPS, and an anneal on PET-MAD-S 1.6, 6 runs (98 to 102 atoms): 1,037 to 1,105 s each on 4 vCPUs (AMD EPYC).", "r²SCAN+rVV10 relaxation in VASP, 6 runs (98 to 102 atoms): 384 to 907 s each on 16 vCPUs (AMD EPYC, Intel Xeon).", "r²SCAN response to a field in VASP, 4 runs (98 to 102 atoms): 1,882 to 3,195 s each on 16 vCPUs (AMD EPYC).", "r²SCAN+rVV10 force constants in VASP, 4 runs (98 to 102 atoms): 504 to 713 s each on 16 vCPUs (AMD EPYC).", "r²SCAN+rVV10 elastic constants in VASP, 6 runs (98 to 102 atoms): 573 to 1,424 s each on 16 vCPUs (AMD EPYC, Intel Xeon).", "HSE06 levels in VASP, 4 runs (98 to 102 atoms): 132 to 229 s each on 16 vCPUs (AMD EPYC, Intel Xeon).", "r²SCAN optical spectrum in VASP, 4 runs (98 to 102 atoms): 383 to 834 s each on 16 vCPUs (AMD EPYC, Intel Xeon)."]}